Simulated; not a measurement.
{"formula": "Be2SnGeP4", "space_group": "I-4", "property": "point defect", "of": {"defect": "O on P's site"}, "method": {"name": "HSE06 supercell at one k-point, with the atoms held where r²SCAN left them after a search in PBEsol, and corrected for its size", "program": "VASP 6.6.1, with our DFT code for the band gap and the permittivities, and pydefect 0.10.1 for the correction"}, "notes": ["Charges from +1 to −3 were calculated, in a supercell of 48 atoms whose images lie 9.9 Å apart. There, at one mean-value k-point, away from Γ, VASP relaxed 16 defect structures with PBEsol, and then, with r²SCAN, the best at each charge that the defect held. A relaxation stops, often at its first step in the second functional, once it is predicted to gain under 4 meV more in the first or 8 meV in the second, and that gain is counted. One that runs out of steps may have up to 50 meV left. The size correction (after Kumagai and Oba) uses a static permittivity of 11.3 to 11.4 by axis.", "Only the nearest neighbours are listed, so longer bonds may be left out.", "The remaining notes are on the crystal's structure and ground state.", "The gap in r²SCAN is typically 20 to 30% too narrow, by our tests."], "caution": "Some of these results are doubtful; see the notes after them.", "structure": {"cell": {"a": 5.298, "c": 10.646}, "sites": [["Be", "2a", 0, 0, 0], ["Be", "2c", 0, 0.5, 0.25], ["Sn", "2b", 0, 0, 0.5], ["Ge", "2d", 0, 0.5, 0.75], ["P", "8g", 0.2121, 0.235, 0.1302]], "relaxed_in": "r²SCAN", "starting_structure": "a calculated one from the Open Quantum Materials Database"}, "values": {"host_band_gap_eV": 1.63, "stable_charges": [1, 0, -1], "transition_levels": [{"charges": "+1/0", "above_valence_band_eV": 0.5, "below_conduction_band_eV": 1.13}, {"charges": "0/-1", "above_valence_band_eV": 0.76, "below_conduction_band_eV": 0.87}]}, "ground_state": {"method": "r²SCAN", "program": "our DFT code", "energy_above_hull_meV_per_atom": 15, "magnetic_order": "none"}, "notes_on_the_results": {"notes": ["VASP then ran HSE06 on five of the defect's structures and on the perfect cell, with the atoms held. Those are the states that were stable in r²SCAN or might become so, and the hybrid hasn't tested any other charge. The valence-band top is the perfect cell's highest level, moved by r²SCAN's step from its k-point to the true top, and the gap of 1.6 eV is HSE06's by our DFT code. These values leave out spin–orbit coupling, which narrows the ground state's gap by 0.03 eV.", "As the Fermi level rises through the gap, the defect's charge goes from +1 to 0, then −1. (+1/0) lies 0.50 eV above the valence-band top and 1.13 eV below the conduction-band bottom. (0/−1) lies 0.76 eV above the valence-band top and 0.87 eV below the conduction-band bottom.", "Counting from the valence-band top, the study from r²SCAN's energies, in the same gap, has (+1/0) at 0.42 eV; (0/−1) at 0.71 eV.", "At a charge of +1, it has 2 Be at 1.67 Å and 1 Sn at 2.15 Å, where P had 2 Be at 2.18 to 2.20 Å, 1 Ge at 2.35 Å and 1 Sn at 2.49 Å (of which 1 Ge is now 3.20 Å away), and lies 0.5 Å off the site. At a charge of 0, with one unpaired electron and 51% of the atoms' spin on one Ge, it has 2 Be at 1.66 Å and 1 Sn at 2.14 Å, where P had 2 Be at 2.18 to 2.20 Å, 1 Ge at 2.35 Å and 1 Sn at 2.49 Å (of which 1 Ge is now 2.97 Å away), and lies 0.6 Å off the site. At a charge of −1, it has 2 Be at 1.60 Å and 1 Sn at 2.21 Å, where P had 2 Be at 2.18 to 2.20 Å, 1 Ge at 2.35 Å and 1 Sn at 2.49 Å (of which 1 Ge is now 2.99 Å away), and lies 0.8 Å off the site.", "Not every starting structure settled in the search for a distortion that traps a hole at a charge of −1, so a lower state at a charge of 0 may have been missed."], "on_the_method": {"known_error": "Twenty donors' levels were 0.13 eV from measured ones on average, but the eight deeper than 0.1 eV were 0.3 off and the worst 1.2."}}, "run_times": {"this_property": ["Our DFT code, r²SCAN single point (8 atoms, 75 k-points): 8 s on 4 vCPUs (Intel Xeon Platinum 8259CL).", "Our DFT code, HSE06 single point with band energies, 2 runs (8 atoms, 5×5×5 k-mesh): 53 s (bands at 1 k-point) and 65 s (bands at 3 k-points) on 16 vCPUs (Intel Xeon).", "Our DFT code, r²SCAN single point with band energies (8 atoms, 128 k-points, bands at 4 k-points): 6 s on 4 vCPUs (AMD EPYC).", "Our DFT code, r²SCAN DFPT Γ-point phonons, permittivity and Born charges with their ground state (8 atoms, 144 k-points, further k-points of its own for the field's response): 26 s on 16 vCPUs (AMD EPYC).", "pydefect, finite-size charge corrections, 27 runs: 2 to 3 s each on 4 vCPUs, summing to 61 s.", "Its runs, timed or not, include those on the perfect crystal, and the semilocal search for the defect's structures."]}}